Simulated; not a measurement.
{"formula": "Co6IrPt", "space_group": "P-6m2", "property": "plasma frequency and Fermi velocity", "method": {"name": "r²SCAN", "program": "The DFT code and BoltzTraP2 26.3.1", "known_error": "In our tests on 28 metals, its plasma frequencies missed the measured ones by 13% in the median and were mostly too high, most of all in the magnets Fe and FeSn, at 1.7 and 2.6 times the measured."}, "notes": ["BoltzTraP2 interpolated the bands from 444 irreducible k-points. The sums over the Fermi surface are at 300 K, without spin–orbit coupling. The plasma frequency is Drude's, unscreened. All electrons are taken to have one mean free path λ, which isn't calculated. Correlations that make electrons heavier are left out.", "These are the figures of the magnetic order that is given, and can change much with that order.", "The remaining notes are on the crystal's structure and ground state.", "r²SCAN puts the magnetic metals Cr, Fe and Co too low in energy beside many of their compounds, so one that has been made can seem unstable, most of all where that element is among its competing phases.", "The magnetic orders were compared without spin–orbit coupling, which is strong on Ir, and can change which is lowest.", "r²SCAN can give a metal moments that are too large, or that the real one lacks, and can choose the wrong order."], "values": {"plasma_frequency_eV": 5.4, "rms_fermi_velocity_1e5_m_per_s": 4.07, "resistivity_times_mean_free_path_1e-16_ohm_m2": 8.72, "lowest_plasma_frequency_eV": 4.99, "highest_plasma_frequency_eV": 6.15, "resistivity_times_mean_free_path_along_best_axis_1e-16_ohm_m2": 5.84, "resistivity_times_mean_free_path_along_worst_axis_1e-16_ohm_m2": 11.6, "spin_polarisation_of_current_percent": 45}, "structure": {"cell": {"a": 5.168, "c": 4.106}, "sites": [["Co", "3j", 0.507, 0.493, 0], ["Co", "3k", 0.8271, 0.1729, 0.5], ["Ir", "1a", 0, 0, 0], ["Pt", "1d", "1/3", "2/3", 0.5]], "relaxed_in": "r²SCAN", "starting_structure": "a calculated one from the Alexandria database"}, "ground_state": {"method": "r²SCAN", "program": "dft", "energy_above_hull_meV_per_atom": 17, "magnetic_order": "ferromagnetic"}, "notes_on_the_results": {"notes": ["The plasma frequency is 4.99 eV in the ab plane and 6.15 along c, with a root mean square of 5.40.", "The resistivity times λ is 11.6 × 10⁻¹⁶ Ω m² in the ab plane and 5.84 along c, with a harmonic mean of 8.72.", "The mean plasma frequency is 4.60 eV for the majority spin and 2.83 eV for the minority spin, which add in squares. In these sums the two spins have 0.15 and 0.65 states per eV and atom, with root-mean-square velocities of 7.90 and 2.38 × 10⁵ m/s. With one relaxation time, the current's spin polarisation is 45%, in favour of the majority spin."]}, "run_times": {"this_property": ["r²SCAN single point with band energies, 5 runs (8 atoms, 1,200 k-points, spin-polarised): from 16 s (bands at 72 k-points) to 36 s (bands at 444 k-points) on 16 vCPUs (AMD EPYC), summing to 2.3 min.", "BoltzTraP2, band interpolation and Boltzmann transport, 3 runs (8 atoms): from 32 s (17 bands, 72 irreducible k-points) to 40 s (18 bands, 189 irreducible k-points) on 4 vCPUs (AMD EPYC), summing to 1.8 min.", "Together these used 44 vCPU-minutes."]}}